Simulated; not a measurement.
{"formula": "ZrS2", "space_group": "P6_3mc", "property": "point defect", "of": {"defect": "N on S's site", "site": ["S", "2a", 0, 0, 0.1216]}, "method": {"name": "r²SCAN+rVV10 supercell at one k-point, searched from several starting structures in PBEsol, corrected for its size, and set against HSE06's band edges", "program": "VASP 6.6.1, with our DFT code for the band edges and the permittivity, and pydefect 0.10.1 for the correction", "known_error": "Twenty-four acceptors' levels were 0.26 eV from measured ones on average, and mostly too deep; formation energies were 0.5 eV off for Schottky and Frenkel pairs, nearly all in halides, and a like calculation of neutral oxygen vacancies was 0.8 eV off."}, "notes": ["Charges from +1 to −1 were calculated, in a supercell of 54 atoms whose images lie 11.0 Å apart. There, at one mean-value k-point, away from Γ, VASP relaxed eleven defect structures with PBEsol, and then, with r²SCAN+rVV10, the best at each charge that the defect held. A relaxation stops, often at its first step in the second functional, once it is predicted to gain under 4 meV more in the first or 8 meV in the second, and that gain is counted. One that runs out of steps may have up to 50 meV left. The size correction (after Kumagai and Oba) uses a static permittivity of 5 to 43 by axis. Of two sites it is on the one that is lowest at a charge of −1, by 0.00 eV in PBEsol. Its other charges were started only there, and on another site its levels may differ.", "N₂ is taken as no richer than at 1000 K and 1 bar, and all else is at 0 K.", "The remaining notes are on the crystal's structure and ground state.", "The gap in r²SCAN+rVV10 is typically 20 to 30% too narrow, by our tests."], "caution": "Some of these results are doubtful; see the notes after them.", "values": {"host_band_gap_eV": 1.78, "stable_charges": [1, -1], "further_charges_may_be_stable": true, "transition_levels": [{"charges": "+1/-1", "above_valence_band_eV": 0.04, "below_conduction_band_eV": 1.74}], "formation_energy_with_fermi_level_at_valence_band_top_eV": {"+1": 2.08, "-1": 2.16}, "formation_energy_with_fermi_level_in_mid_gap_eV": 1.26, "growth_for_these_energies": {"favours_the_defect": "most", "chemical_potentials_from_elements_at_0_K_eV": {"N": -1.03, "S": -0.87}, "in_equilibrium_with": ["N₂ gas at 1000 K and 1 bar", "solid Zr₂N₂S from the Materials Project"]}}, "structure": {"cell": {"a": 3.677, "c": 11.854}, "sites": [["Zr", "2b", "1/3", "2/3", 0], ["S", "2a", 0, 0, 0.1216], ["S", "2b", "1/3", "2/3", 0.3785]], "relaxed_in": "r²SCAN+rVV10", "starting_structure": "a calculated one from the Open Quantum Materials Database"}, "ground_state": {"method": "r²SCAN+rVV10", "program": "our DFT code", "energy_above_hull_meV_per_atom": 0, "magnetic_order": "none"}, "notes_on_the_results": {"notes": ["Aligned by the mean electrostatic potential, HSE06's valence-band top lies 0.31 eV below r²SCAN+rVV10's, and its conduction-band bottom 0.19 eV above r²SCAN+rVV10's, whose gap is 1.29 eV with the supercell's settings. Unless it is said below, a deep level stays put while those edges move, so its depth changes by that edge's shift.", "The level (+1/−1) takes more than one electron at once, but there the charge 0 lies 0.00 eV higher with its hole self-trapped (and its self-interaction taken out), so near that a negative U isn't shown.", "At a charge of −1, it has 3 Zr at 2.06 Å, where S had 3 Zr at 2.57 Å, and lies 0.7 Å off the site. At a charge of +1, it has 1 S at 1.84 Å and 3 Zr at 2.11 to 2.51 Å, where S had 3 Zr at 2.57 Å, and lies 1.5 Å off the site.", "These further numbers aren't settled. The distortion that traps the hole costs 0.46 eV, so that its light would peak at 1.28 eV.", "With the Fermi level at the valence-band top, the formation energy is 2.12 eV at a charge of 0. By these runs that charge is never stable.", "The level (+1/−1) lies inside r²SCAN's own valence band, and would leave the gap if it moved with that edge to HSE06's. The level (+1/−1) lies so near the valence-band top that the charge +1 may not be stable. Only the nearest neighbours are listed, so longer bonds may be left out."]}, "run_times": {"this_property": ["Our DFT code, r²SCAN single point, 2 runs (6 atoms): 6 s (72 k-points) and 8 s (400 k-points) on 4 vCPUs (AMD EPYC).", "Our DFT code, r²SCAN single point with band energies, 4 runs (6 atoms): from 6 s (72 k-points, bands at 24 k-points) to 9 s (72 k-points, bands at 64 k-points) on 4 vCPUs (AMD EPYC), summing to 30 s.", "Our DFT code, HSE06 single point with band energies (6 atoms, 192 k-points, bands at 1 k-point): 22 s on 16 vCPUs (AMD EPYC).", "Our DFT code, r²SCAN DFPT Γ-point phonons, permittivity and Born charges with their ground state (6 atoms, 192 k-points, 576-point k-mesh for the density and further k-points of its own for the field's response): 22 s on 16 vCPUs (AMD EPYC).", "pydefect, finite-size charge corrections, 18 runs: 2 to 3 s each on 4 vCPUs (AMD EPYC), summing to 43 s.", "Its runs, timed or not, include those on the perfect crystal, and any on an element, but not those behind its hull of competing phases."]}}